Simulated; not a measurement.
{"formula": "ZrRh2Cu", "space_group": "P4/mmm", "property": "relaxed structure and formation energy", "method": {"name": "r²SCAN", "program": "dft", "known_error": "On alloys and other crystals with few anions or none in our tests, it missed measured formation enthalpies by 0.05 eV per atom and volumes by 1.5% on average. Its competing phases and elements may have used one too. Put on one zero, their energies agreed within 0.13 meV per atom in nine of ten, but about one magnetic run in fifty ended in another state."}, "notes": ["A learned potential took the relaxation's first steps, and DFT finished it. No distortion of lower symmetry was looked for, except any that an order of spins or orbitals brings, so the crystal may be unstable against one.", "The hull is built from a list of measured and predicted phases of these elements, in the same method. Most of those were relaxed by a learned potential and then loosely by DFT, which in a few left the potential's cell as it was.", "In our tests the cohesive energies of 22 transition metals missed by 0.4 eV per atom on average, and a compound carries its elements' errors in proportion.", "The states at the Fermi level are averaged over about 0.1 eV.", "The formation energy is relative to ω-Zr (lower in r²SCAN than its usual form), fcc Rh and fcc Cu.", "Our list of phases has no other structure of this formula, so none was compared."], "structure": {"cell": {"a": 4.015, "c": 3.662}, "sites": [["Zr", "1a", 0, 0, 0], ["Rh", "2e", 0, 0.5, 0.5], ["Cu", "1c", 0.5, 0.5, 0]], "relaxed_in": "r²SCAN", "before_relaxation": {"source": "a calculated one from the Alexandria database", "space_group": "P4/mmm", "cell": {"a": 4.059, "c": 3.709}, "sites": [["Zr", "1a", 0, 0, 0], ["Rh", "2e", 0, 0.5, 0.5], ["Cu", "1c", 0.5, 0.5, 0]]}}, "values": {"formation_energy_eV_per_atom": -0.65, "energy_above_hull_meV_per_atom": 0, "cohesive_energy_eV_per_atom": 5.77, "band_gap_eV": 0.0, "states_at_fermi_level_per_eV_per_atom": 0.72, "unenhanced_sommerfeld_coefficient_mJ_per_K2_per_mol_of_atoms": 1.69, "density_g_per_cm3": 10.15, "volume_Å3_per_atom": 14.75, "magnetic_order": "none", "dimensions_of_bonding": 3, "is_polar": false, "nearest_neighbours_Å": {"Rh–Cu": 2.72, "Zr–Rh": 2.72}, "neighbours": {"Zr": "8 Rh at 2.72 Å and 4 Cu at 2.84 Å [cuboctahedron]", "Rh": "4 Zr at 2.72 Å, 4 Cu at 2.72 Å and 4 Rh at 2.84 Å [cuboctahedron]", "Cu": "8 Rh at 2.72 Å and 4 Zr at 2.84 Å [cuboctahedron]"}, "shortest_distances_of_other_pairs_Å": {"Zr–Zr": 3.66, "Cu–Cu": 3.66}, "lowest_mixture_of_other_formulas": [{"formula": "Zr2Rh3Cu", "space_group": "P-3m1", "share_of_atoms": 0.5, "formation_energy_eV_per_atom": -0.745, "structure_is_by_analogy": true}, {"formula": "ZrRh3", "space_group": "Pm-3m", "share_of_atoms": 0.333, "formation_energy_eV_per_atom": -0.74, "structure_is_from": "the Materials Project"}, {"formula": "Cu", "share_of_atoms": 0.167}], "energy_above_that_mixture_meV_per_atom": -32}, "notes_on_the_results": {"notes": ["The relaxed crystal is itself among the listed phases, one from Alexandria.", "No lower state came from starting with parallel spins."]}, "run_times": {"relaxation_and_ground_state": ["The learned potential PET-MAD, first guess at the structure, which DFT may not use (4 atoms): 14 s on 4 vCPUs (Intel Xeon).", "r²SCAN single point, 4 runs (4 atoms): from 4 s to 8 s (both of those: 504 k-points, spin-polarised, light settings) on 4 vCPUs, summing to 27 s.", "r²SCAN relaxation (4 atoms, 686 k-points, 5 steps): 9 s on 4 vCPUs (Intel Xeon 6975P-C).", "r²SCAN relaxation (4 atoms, 3,528 k-points, 5 steps): 10 s on 16 vCPUs (Intel Xeon).", "r²SCAN single point with band energies (4 atoms, 686 k-points, bands at 328 k-points): 13 s on 4 vCPUs (Intel Xeon 6975P-C).", "Together these used 6.9 vCPU-minutes."]}}